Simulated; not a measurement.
{"property": "binding energies and charge levels of a defect pair", "host": "β-Ga₂O₃", "formula": "Ga2O3", "space_group": "C2/m", "defect": "N on a site of O next to a vacancy of Ga", "symbol": "N_O–v_Ga", "method": "The defects' values and the gaps are calculated by DFT, and not measured. The main ones are the hybrid HSE06's, with PBE0's and r²SCAN's beside them where those were obtained. The program is the DFT code, a plane-wave PAW code, at 420 eV, with one mean-value k-point in each supercell. In every functional the cell is held at r²SCAN's lattice, and the host's sites and the distances between them are r²SCAN's. At each charge r²SCAN relaxed many starts in the small cell (sites, bonds made or broken, spins and random moves), and the best of those in the main cell. HSE06 then relaxed the best few at the charges that might be stable, with further starts where a carrier might settle on one atom. PBE0, whose gap is wider, relaxed HSE06's lowest states again. Charged cells have Kumagai and Oba's correction (Phys. Rev. B 89, 195205), by our own code, with the static permittivity. Band edges are the perfect crystal's in the same functional, a hybrid's from a coarse mesh plus r²SCAN's change to a fine one, and they aren't shifted to the measured gap. As a check of the size, r²SCAN's lowest structures were relaxed again in the large cell. There is no spin–orbit coupling, dispersion term or vibrational energy. Each run's spin is collinear and fixed. Open shells with no net spin were tried only on dangling bonds in a covalent crystal, or where some moments had turned over by themselves. Holes on separate anions were mostly tried only with parallel spins, so their net spin is undecided.", "known_error": "Against 60 measured levels of pairs, most of them in Si and none a deep one in an oxide, this method's HSE06 missed by 0.09 eV on average and by at most 0.42, so close levels or spins may be in the wrong order, and 14 of the 60 came out metastable or at or beyond a band's edge. Against 18 measured binding energies HSE06 missed by 0.21 eV on average and by at most 0.74, nearly always binding too strongly. Other functionals' values weren't checked against measurements. Levels in wide-gap oxides and nitrides are probably less sure, since they move with the share of exact exchange. The large cell moved about 95% of r²SCAN's levels and bindings by 0.09 eV or less, though it tends to move a layered host's further. Searching 61 defects again, with three times the random moves, found a lower state in HSE06 for 5 of them, by 0.2 to 0.5 eV, and at 7 of 183 stable charges.", "definitions": "The two parts are nearest neighbours of their kinds of site, and an interstitial lies beside its partner or on an atom beside it. A binding energy is the separate parts' energy less the pair's, so it's positive where they attract. At a fixed charge the parts share it in the cheapest way that their counted states allow, which may leave a hole (h⁺) or an electron (e⁻) to the crystal. At a given Fermi level each has its own stable charge, and electrons come and go at that level. A neutral defect is the lowest of its neutral state and its charged ones with their carriers given to the crystal, at the band's edge or self-trapped. Each charge has the lowest sites, shape and spin that were found for it, so a level may join states on unlike sites. Levels are thermodynamic. Stable charges, structures and unlabelled values are HSE06's. A level at or just beyond an edge is of a localised state, and may lie inside the real gap, above all where HSE06's is too narrow. Another functional's values are for the same charges, from its own valence band, and may lie outside its own gap. They're left out where no such state was obtained in it, or its lowest isn't counted. A state isn't counted if a carrier has over 30% of its weight spread on the far half of the atoms, so shallow, hydrogen-like levels are missing, and such a donor or acceptor shows as charged across the gap. Nor is one in which the host breaks down at an extreme charge, by joining its anions with more holes than the parts bring or by further atoms leaving their sites, though most that have a milder charge's shape do count, as do most pairs with v_O at +2. Such states weren't searched in full. A state's energy is its cell's less the perfect cell's, with its electrons exchanged at the valence band's top and no reservoir for its atoms. Its nearest atoms are in Å from its middle. An atom's moment is the spin in its share of the cell, which can be a neighbour's dangling bond's. A small v is a vacancy.", "notes_with_values_in_HSE06_unless_they_name_another_method": ["Some of these results are doubtful; see the notes after them."], "band_gap_eV": {"HSE06": 4.18, "PBE0": 4.9, "r2SCAN": 3.03}, "binding_energies": {"at_fixed_charge": [{"reaction": "N_O(+3) + v_Ga(+1) → N_O–v_Ga(+4)", "binding_eV": {"HSE06": 6.85, "PBE0": 6.85, "r2SCAN": 6.73, "r2SCAN_in_the_large_cell": 6.63}}, {"reaction": "N_O(+2) + v_Ga(+1) → N_O–v_Ga(+3)", "binding_eV": {"HSE06": 5.99, "PBE0": 5.99, "r2SCAN": 5.82, "r2SCAN_in_the_large_cell": 5.76}}, {"reaction": "N_O(0) + v_Ga(+1) → N_O–v_Ga(+1)", "binding_eV": {"HSE06": 4.56, "PBE0": 4.56}}, {"reaction": "N_O(0) + v_Ga(-3) → N_O–v_Ga(-3)", "binding_eV": {"HSE06": -0.16, "PBE0": -0.16, "r2SCAN": -0.17, "r2SCAN_in_the_large_cell": -0.21}}, {"reaction": "N_O(-1) + v_Ga(-3) → N_O–v_Ga(-4)", "binding_eV": {"HSE06": -1.23, "PBE0": -1.24, "r2SCAN": -1.2, "r2SCAN_in_the_large_cell": -1.17}}], "by_fermi_level_in_HSE06": [{"fermi_level": "the host's own trapped hole's", "reaction": "N_O(+4) + v_Ga(+2) + 2 e⁻ → N_O–v_Ga(+4)", "doubt": "Undecided, since in HSE06 it would move by -1.6 eV with the rearranged states that aren't counted.", "binding_eV": {"HSE06": 5.9}}, {"fermi_level": "mid-gap", "reaction": "N_O(0) + v_Ga(-2) → N_O–v_Ga(+3) + 5 e⁻", "doubt": "Undecided, since in HSE06 it would move by +0.5 eV with the rearranged states that aren't counted.", "binding_eV": {"HSE06": 3.5}}, {"fermi_level": "the conduction band's bottom", "reaction": "N_O(-1) + v_Ga(-3) → N_O–v_Ga(-4)", "binding_eV": {"HSE06": -1.23}}], "between_neutral_defects_in_HSE06": {"binding_eV": {"HSE06": 2.91}, "with_their_carriers_in_the_crystal": []}}, "stable_charges_in_HSE06": [4, 3, 1, -3, -4], "charge_transition_levels": [{"transition": "(+4/+3)", "above_valence_band_eV": {"HSE06": 1.73, "PBE0": 2.11, "r2SCAN": 0.83, "r2SCAN_in_the_large_cell": 0.8}, "below_conduction_band_in_HSE06_eV": 2.45}, {"transition": "(+3/+1)", "above_valence_band_eV": {"HSE06": 2.13, "PBE0": 2.51}, "below_conduction_band_in_HSE06_eV": 2.06}, {"transition": "(+1/-3)", "above_valence_band_eV": {"HSE06": 3.0, "PBE0": 3.39}, "below_conduction_band_in_HSE06_eV": 1.19}, {"transition": "(-3/-4)", "above_valence_band_eV": {"HSE06": 3.56, "PBE0": 3.96, "r2SCAN": 2.76, "r2SCAN_in_the_large_cell": 2.69}, "below_conduction_band_in_HSE06_eV": 0.63}], "levels_of_metastable_charges_between": [{"transition": "(+3/+2)", "above_valence_band_eV": {"HSE06": 2.56, "r2SCAN": 1.53}, "below_conduction_band_in_HSE06_eV": 1.63}, {"transition": "(+2/+1)", "above_valence_band_eV": {"HSE06": 1.7}, "below_conduction_band_in_HSE06_eV": 2.49}, {"transition": "(+1/0)", "above_valence_band_eV": {"HSE06": 3.35}, "below_conduction_band_in_HSE06_eV": 0.84}, {"transition": "(0/-1)", "above_valence_band_eV": {"HSE06": 2.91, "r2SCAN": 2.02}, "below_conduction_band_in_HSE06_eV": 1.27}, {"transition": "(-1/-2)", "above_valence_band_eV": {"HSE06": 2.75, "r2SCAN": 1.88}, "below_conduction_band_in_HSE06_eV": 1.43}, {"transition": "(-2/-3)", "above_valence_band_eV": {"HSE06": 2.97, "PBE0": 3.35, "r2SCAN": 1.91, "r2SCAN_in_the_large_cell": 1.97}, "below_conduction_band_in_HSE06_eV": 1.21}], "parts_alone": {"N_O": {"stable_charges_in_HSE06": [4, 2, 1, 0, -1], "charge_transition_levels": [{"transition": "(+4/+2)", "above_valence_band_eV": {"HSE06": 0.97, "PBE0": 1.35, "r2SCAN": 0.0, "r2SCAN_in_the_large_cell": 0.0}, "below_conduction_band_in_HSE06_eV": 3.21}, {"transition": "(+2/+1)", "above_valence_band_eV": {"HSE06": 1.22, "PBE0": 1.61, "r2SCAN": 0.31, "r2SCAN_in_the_large_cell": 0.31}, "below_conduction_band_in_HSE06_eV": 2.96}, {"transition": "(+1/0)", "above_valence_band_eV": {"HSE06": 1.61, "PBE0": 1.99, "r2SCAN": 0.55, "r2SCAN_in_the_large_cell": 0.57}, "below_conduction_band_in_HSE06_eV": 2.58}, {"transition": "(0/-1)", "above_valence_band_eV": {"HSE06": 2.48, "PBE0": 2.87, "r2SCAN": 1.72, "r2SCAN_in_the_large_cell": 1.73}, "below_conduction_band_in_HSE06_eV": 1.71}], "levels_of_metastable_charges_between": [{"transition": "(+4/+3)", "above_valence_band_eV": {"HSE06": 1.07, "PBE0": 1.46, "r2SCAN": 0.09, "r2SCAN_in_the_large_cell": 0.08}, "below_conduction_band_in_HSE06_eV": 3.11}, {"transition": "(+3/+2)", "above_valence_band_eV": {"HSE06": 0.87, "PBE0": 1.25, "r2SCAN": -0.08, "r2SCAN_in_the_large_cell": -0.08}, "below_conduction_band_in_HSE06_eV": 3.31}]}, "v_Ga": {"stable_charges_in_HSE06": [2, 1, -1, -2, -3], "charge_transition_levels": [{"transition": "(+2/+1)", "above_valence_band_eV": {"HSE06": 0.36, "PBE0": 0.74}, "below_conduction_band_in_HSE06_eV": 3.83}, {"transition": "(+1/-1)", "above_valence_band_eV": {"HSE06": 1.54, "PBE0": 1.92, "r2SCAN": 0.55, "r2SCAN_in_the_large_cell": 0.54}, "below_conduction_band_in_HSE06_eV": 2.64}, {"transition": "(-1/-2)", "above_valence_band_eV": {"HSE06": 2.06, "PBE0": 2.47, "r2SCAN": 1.3, "r2SCAN_in_the_large_cell": 1.28}, "below_conduction_band_in_HSE06_eV": 2.12}, {"transition": "(-2/-3)", "above_valence_band_eV": {"HSE06": 2.13, "PBE0": 2.52, "r2SCAN": 1.25, "r2SCAN_in_the_large_cell": 1.3}, "below_conduction_band_in_HSE06_eV": 2.05}], "levels_of_metastable_charges_between": [{"transition": "(+1/0)", "above_valence_band_eV": {"HSE06": 1.69, "PBE0": 2.08, "r2SCAN": 0.66, "r2SCAN_in_the_large_cell": 0.64}, "below_conduction_band_in_HSE06_eV": 2.49}, {"transition": "(0/-1)", "above_valence_band_eV": {"HSE06": 1.39, "PBE0": 1.76, "r2SCAN": 0.44, "r2SCAN_in_the_large_cell": 0.44}, "below_conduction_band_in_HSE06_eV": 2.8}]}}, "states": [{"method": "HSE06", "charge": 4, "stable_for_fermi_levels_eV": [0.0, 1.73], "net_spin_μB": 0, "structure": "One N lies 0.45 Å from a 4-fold site of Ga, with 3 O at 1.23 to 1.24 Å. A 4-fold site of O is empty, 2.29 Å from the N. Of the host's other atoms, these have drawn apart: Ga–O from 1.94 to 2.73 Å and Ga–O from 1.94 to 2.71 Å.", "energy_eV": {"HSE06": 3966.019}, "of_which_Kumagai_Oba_correction_eV": 1.689, "nearest_atoms": ["N -0.76 0.01 0.86", "O -0.17 0.01 1.94", "O -1.05 -1.05 0.28", "O -1.08 1.07 0.30", "Ga 2.87 -0.01 -0.14", "Ga 0.94 1.65 -2.43", "Ga 0.96 -1.67 -2.44", "O 1.16 -0.01 -3.35", "O 2.73 1.41 -1.59", "O 2.75 -1.44 -1.60"], "next_state_found": {"method": "HSE06", "higher_by_eV": {"HSE06": 0.13}, "net_spin_μB": 0, "structure": "One N lies 0.38 Å from a 4-fold site of Ga, with 3 O at 1.23 to 1.25 Å. A 3-fold site of O is empty, 2.20 Å from the N. Of the host's other atoms, these have drawn apart: Ga–O from 1.94 to 2.74 Å and Ga–O from 1.94 to 2.76 Å."}}, {"method": "HSE06", "charge": 3, "stable_for_fermi_levels_eV": [1.73, 2.13], "net_spin_μB": 1, "structure": "One N lies 0.32 Å from a 4-fold site of Ga, with 3 O at 1.32 Å. A 3-fold site of O is empty, 2.11 Å from the N. Of the host's other atoms, these have drawn apart: Ga–O from 1.94 to 2.53 Å and Ga–O from 1.94 to 2.55 Å. Its largest moments, in μB, are 0.49 on N, 0.15 on O, 0.15 on O and 0.15 on O.", "energy_eV": {"HSE06": 3967.751}, "of_which_Kumagai_Oba_correction_eV": 0.826, "nearest_atoms": ["N -0.18 0.00 -1.04", "O 0.79 0.00 -1.93", "O -0.89 1.10 -0.89", "O -0.90 -1.11 -0.92", "Ga -0.25 -1.67 2.43", "Ga -0.24 1.69 2.45", "O -0.38 0.01 3.52"], "next_state_found": {"method": "HSE06", "higher_by_eV": {"HSE06": 2.19}, "net_spin_μB": 1, "structure": "One Ga lies between the sites, with 4 O at 1.80 to 1.96 Å. One N lies between the sites, with 2 O at 1.22 to 1.24 Å and 1 Ga at 2.23 Å. A 4-fold site of Ga is empty, 2.34 Å from the Ga and 1.02 Å from the N. A 3-fold site of O is empty, 2.59 Å from the Ga and 1.70 Å from the N. A 4-fold site of Ga is empty, 1.32 Å from the Ga and 4.08 Å from the N. Those two atoms are 2.92 Å apart. Of the host's other atoms, these have drawn apart: O–Ga from 1.94 to 2.87 Å. Its largest moments, in μB, are 0.85 on O."}}, {"method": "HSE06", "charge": 2, "stable_for_fermi_levels_eV": null, "net_spin_μB": 0, "structure": "One Ga lies between the sites, with 6 O at 1.85 to 2.31 Å. One N lies between the sites, with 2 O at 1.22 to 1.28 Å and 1 Ga at 2.31 Å. A 4-fold site of Ga is empty, 1.59 Å from the Ga and 4.24 Å from the N. A 4-fold site of O is empty, 3.45 Å from the Ga and 6.04 Å from the N. A 4-fold site of Ga is empty, 2.05 Å from the Ga and 1.16 Å from the N. Those two atoms are 2.79 Å apart. Of the host's other atoms, these have drawn apart: O–Ga from 2.08 to 2.73 Å.", "energy_eV": {"HSE06": 3970.307}, "of_which_Kumagai_Oba_correction_eV": 0.111}, {"method": "HSE06", "charge": 1, "stable_for_fermi_levels_eV": [2.13, 3.0], "net_spin_μB": 1, "structure": "One N lies between the sites, with 2 O at 1.30 to 1.36 Å and 1 Ga at 2.04 Å. A 3-fold site of O is empty, 1.58 Å from the N. Of the host's other atoms, these have drawn apart: O–Ga from 1.94 to 2.77 Å. Its largest moments, in μB, are 0.58 on N, 0.24 on O and 0.12 on O.", "energy_eV": {"HSE06": 3972.003}, "of_which_Kumagai_Oba_correction_eV": -0.013, "nearest_atoms": ["N -0.70 -0.31 -0.19", "O -0.86 -0.84 -1.37", "O -1.45 -0.86 0.80", "Ga -0.51 1.73 -0.14", "Ga 2.88 0.27 0.56", "O 0.15 0.35 2.75", "O 2.84 1.75 -0.61"], "next_state_found": {"method": "HSE06", "higher_by_eV": {"HSE06": 0.59}, "net_spin_μB": 1, "structure": "One Ga lies between the sites, with 5 O at 1.82 to 2.09 Å. One N lies between the sites, with 2 O at 1.31 to 1.34 Å and 1 Ga at 2.06 Å. A 4-fold site of Ga is empty, 2.15 Å from the Ga and 1.01 Å from the N. A 3-fold site of O is empty, 2.47 Å from the Ga and 1.54 Å from the N. A 4-fold site of Ga is empty, 1.49 Å from the Ga and 4.03 Å from the N. Those two atoms are 2.69 Å apart. Of the host's other atoms, these have drawn apart: O–Ga from 1.94 to 2.84 Å. Its largest moments, in μB, are 0.59 on N, 0.19 on O and 0.14 on O."}}, {"method": "HSE06", "charge": 0, "stable_for_fermi_levels_eV": null, "net_spin_μB": 2, "structure": "One Ga lies between the sites, with 5 O at 1.87 to 2.01 Å. One N lies 0.99 Å from a 3-fold site of O, with 1 O at 1.22 Å and 1 Ga at 2.01 Å. A 4-fold site of Ga is empty, 2.04 Å from the Ga and 1.15 Å from the N. A 4-fold site of Ga is empty, 1.61 Å from the Ga and 3.96 Å from the N. The two empty sites are 3.62 Å apart. Those two atoms are 2.58 Å apart. Of the host's other atoms, these have drawn apart: Ga–O from 2.01 to 2.66 Å. Its largest moments, in μB, are 1.15 on N and 0.58 on O.", "energy_eV": {"HSE06": 3975.352}, "of_which_Kumagai_Oba_correction_eV": 0}, {"method": "HSE06", "charge": -1, "stable_for_fermi_levels_eV": null, "net_spin_μB": 1, "structure": "One Ga lies between the sites, with 5 O at 1.92 to 2.01 Å and 1 N at 2.12 Å. One N lies 0.91 Å from a 3-fold site of O, with 1 O at 1.33 Å and 2 Ga at 1.93 to 2.12 Å. A 4-fold site of Ga is empty, 1.66 Å from the Ga and 1.13 Å from the N. A 4-fold site of Ga is empty, 1.97 Å from the Ga and 3.85 Å from the N. The two empty sites are 3.62 Å apart. Those two atoms are 2.12 Å apart. Of the host's other atoms, these have drawn apart: Ga–O from 2.01 to 2.67 Å. Its largest moments, in μB, are 0.66 on N and 0.26 on O.", "energy_eV": {"HSE06": 3978.266}, "of_which_Kumagai_Oba_correction_eV": 0.311}, {"method": "HSE06", "charge": -2, "stable_for_fermi_levels_eV": null, "net_spin_μB": 0, "structure": "One Ga lies between the sites, with 5 O at 1.88 to 2.20 Å and 1 N at 1.98 Å. One N lies 0.75 Å from a 3-fold site of O, with 1 O at 1.54 Å and 3 Ga at 1.90 to 2.01 Å. A 4-fold site of Ga is empty, 1.71 Å from the Ga and 2.08 Å from the N. A 4-fold site of Ga is empty, 1.95 Å from the Ga and 2.93 Å from the N. The two empty sites are 3.62 Å apart. Those two atoms are 1.98 Å apart.", "energy_eV": {"HSE06": 3981.021}, "of_which_Kumagai_Oba_correction_eV": 0.836}, {"method": "HSE06", "charge": -3, "stable_for_fermi_levels_eV": [3.0, 3.56], "net_spin_μB": 1, "structure": "One Ga lies between the sites, with 5 O at 1.95 to 2.04 Å and 1 N at 2.01 Å. One N lies on a 3-fold site of O, with 3 Ga at 1.86 to 2.01 Å. A 4-fold site of Ga is empty, 1.80 Å from the Ga and 1.84 Å from the N. A 4-fold site of Ga is empty, 1.83 Å from the Ga and 3.32 Å from the N. The two empty sites are 3.62 Å apart. Those two atoms are 2.01 Å apart. Its largest moments, in μB, are 0.88 on N.", "energy_eV": {"HSE06": 3983.996}, "of_which_Kumagai_Oba_correction_eV": 1.706, "nearest_atoms": ["Ga 0.06 -0.40 -0.32", "N -0.21 1.10 0.99", "O 0.36 -1.82 -1.69", "O 0.35 1.12 -1.65", "Ga -1.34 2.56 0.80", "O -0.21 -1.83 1.04", "O 1.91 -0.40 0.34", "O -1.75 -0.37 -1.04", "Ga 1.66 1.13 1.47", "O -2.75 -0.35 2.25", "O 2.90 -0.35 -2.91"], "next_state_found": {"method": "HSE06", "higher_by_eV": {"HSE06": 0.26}, "net_spin_μB": 1, "structure": "One Ga lies between the sites, with 6 O at 1.92 to 2.03 Å. One N lies on a 4-fold site of O, with 3 Ga at 1.91 to 1.95 Å. A 4-fold site of Ga is empty, 1.81 Å from the Ga and 2.06 Å from the N. A 4-fold site of Ga is empty, 1.81 Å from the Ga and 5.68 Å from the N. The two empty sites are 3.62 Å apart. Those two atoms are 3.87 Å apart. Its largest moments, in μB, are 0.88 on N."}}, {"method": "HSE06", "charge": -4, "stable_for_fermi_levels_eV": [3.56, 4.18], "net_spin_μB": 0, "structure": "One Ga lies between the sites, with 5 O at 1.93 to 2.18 Å and 1 N at 2.01 Å. One Ga lies between the sites, with 5 O at 1.93 to 2.12 Å and 1 N at 1.94 Å. One N lies on a 3-fold site of O, with 4 Ga at 1.85 to 2.01 Å. A 4-fold site of Ga is empty, 1.68 Å from the Ga, 4.52 Å from the Ga and 3.35 Å from the N. A 4-fold site of Ga is empty, 1.94 Å from the Ga, 1.87 Å from the Ga and 1.73 Å from the N. A 4-fold site of Ga is empty, 4.59 Å from the Ga, 1.74 Å from the Ga and 3.33 Å from the N.", "energy_eV": {"HSE06": 3987.551}, "of_which_Kumagai_Oba_correction_eV": 2.777, "nearest_atoms": ["Ga -0.22 -0.18 1.55", "Ga 0.50 -0.18 -1.43", "N 0.15 1.06 0.02", "O -2.04 -0.29 0.89", "O 0.16 -1.68 0.01", "O 0.92 -1.67 -2.58", "Ga 1.21 2.56 0.27", "O -0.45 1.25 2.86", "O -0.43 -1.72 2.80", "O 0.93 1.26 -2.68", "O 1.63 -0.24 2.17", "Ga -1.74 1.24 -0.28", "O -1.51 -0.31 -1.68", "O -0.71 -0.20 -4.88", "O 2.60 -0.23 -1.17", "O -2.98 -0.24 4.03"], "next_state_found": {"method": "HSE06", "higher_by_eV": {"HSE06": 0.32}, "net_spin_μB": 0, "structure": "One Ga lies between the sites, with 6 O at 1.87 to 2.14 Å. One Ga lies between the sites, with 1 N at 1.91 Å and 5 O at 1.92 to 2.20 Å. One N lies on a 4-fold site of O, with 4 Ga at 1.89 to 1.96 Å. A 4-fold site of Ga is empty, 1.63 Å from the Ga, 4.58 Å from the Ga and 4.22 Å from the N. A 4-fold site of Ga is empty, 1.99 Å from the Ga, 2.02 Å from the Ga and 3.35 Å from the N. A 4-fold site of Ga is empty, 4.66 Å from the Ga, 1.59 Å from the Ga and 1.96 Å from the N."}}], "search": {"charges_tried": [-6, -5, -4, -3, -2, -1, 0, 1, 2, 3, 4, 5, 6], "r2SCAN_relaxations_in_the_small_cell": 870, "r2SCAN_relaxations_in_the_main_cell": 87, "HSE06_relaxations": 67}, "host_crystal": {"lattice": "relaxed in r²SCAN", "primitive_cell_Å": ["0.0000 3.0389 0.0000", "-1.3883 0.0000 5.6397", "6.1273 -1.5195 0.0024"], "atoms_Å": ["Ga 0.7000 0.0000 1.6630", "Ga 4.0390 1.5195 3.9792", "Ga 3.9246 0.0000 1.0480", "Ga 0.8144 1.5195 4.5941", "O 1.1667 0.0000 3.4363", "O 3.5723 1.5195 2.2059", "O 2.0360 0.0000 0.3591", "O 2.7030 1.5195 5.2830", "O 5.0319 0.0000 4.2674", "O -0.2929 1.5195 1.3748"], "static_permittivity_in_r2SCAN_xx_yy_zz": [10.2, 10.4, 12.2], "supercells": {"small": {"atoms": 80, "nearest_image_Å": 9.5}, "main": {"atoms": 170, "nearest_image_Å": 12.6, "matrix": [[-2, -2, -1], [-4, 1, 0], [1, -1, -2]], "k_point": [0.23, -0.188, -0.083]}, "large": {"atoms": 340, "nearest_image_Å": 16.3}}}, "notes_on_the_results": {"notes_with_values_in_HSE06_unless_they_name_another_method": ["N_O–v_Ga(+1) is metastable: in r²SCAN the same atoms are 0.66 eV lower as another defect, which isn't counted and wasn't itself searched. There: One N lies 0.97 Å from a 4-fold site of Ga, with 2 O at 1.32 to 1.38 Å and 1 Ga at 2.06 Å. A 3-fold site of O is empty, 1.57 Å from the N. Of the host's other atoms, these have drawn apart: O–Ga from 1.94 to 2.73 Å. Its largest moments, in μB, are 0.57 on N, 0.23 on O and 0.12 on O.", "N_O–v_Ga(-4) has a charge correction of 2.8 eV, so its energy is less sure.", "N_O–v_Ga(-4) fits a point charge poorly, so its correction may be off by 0.2 eV, by a rough estimate.", "In HSE06, for Fermi levels from 1.68 to 2.62 eV, the atoms of N_O–v_Ga are lowest at the charge +2, by up to 0.49 eV, with an atom on or near another's site. That is taken as another defect and isn't counted, so the charges that are given as stable there are only metastable. There: One N lies 0.99 Å from a 4-fold site of Ga, with 2 O at 1.22 to 1.24 Å and 1 Ga at 2.19 Å. A 3-fold site of O is empty, 1.63 Å from the N. Of the host's other atoms, these have drawn apart: O–Ga from 1.94 to 2.80 Å.", "N_O(+3) has another spin within 0.1 eV, so its spin is undecided.", "N_O(+5) has a state in which atoms of the host have joined or left their sites, which isn't counted, whether the host or a guest holds the further holes. It would lie under the less positive charges for a Fermi level below 1.03 eV.", "v_Ga(+2) is metastable: in r²SCAN the same atoms are 1.02 eV lower as another defect, which isn't counted and wasn't itself searched. There: One O lies 0.50 Å from a 4-fold site of Ga, with 2 O at 1.31 to 1.42 Å. A 3-fold site of O is empty, 1.91 Å from the O. Of the host's other atoms, these have drawn together: Ga–O from 3.29 to 2.23 Å. Its largest moments, in μB, are 0.39 on O, 0.32 on O, 0.11 on O and 0.10 on O.", "v_Ga(+2) has another spin within 0.1 eV, so its spin is undecided.", "v_Ga(+2) has more bonds between the host's anions than at -3, so its further holes may be held by the rearranged host as much as by the defect.", "v_Ga(+1) is metastable: in r²SCAN the same atoms are 0.23 eV lower as another defect, which isn't counted and wasn't itself searched. There: One O lies 0.60 Å from a 4-fold site of Ga, with 1 O at 1.26 Å. A 3-fold site of O is empty, 1.71 Å from the O. Its largest moments, in μB, are 1.00 on O, 0.52 on O and 0.28 on O.", "v_Ga(+1) has more bonds between the host's anions than at -3, so its further holes may be held by the rearranged host as much as by the defect.", "v_Ga(-2) has more of the host's atoms off their sites than at -3, so its further carriers may be held by the rearranged host as much as by the defect.", "In r²SCAN, at some Fermi levels, the atoms of v_Ga are lower as another defect of charge +2, which isn't counted. There: One O lies 0.50 Å from a 4-fold site of Ga, with 2 O at 1.31 to 1.42 Å. A 3-fold site of O is empty, 1.91 Å from the O. Of the host's other atoms, these have drawn together: Ga–O from 3.29 to 2.23 Å. Its largest moments, in μB, are 0.39 on O, 0.32 on O, 0.11 on O and 0.10 on O.", "v_Ga(+2) has a state in which atoms of the host have joined or left their sites to take the further holes, which isn't counted. It would lie under the less positive charges for a Fermi level below 1.06 eV. The state that is given lies 0.71 eV above it.", "In HSE06 the host traps a hole by itself, 0.24 eV from the band's edge, so a further one that a defect holds no more than 0.05 eV deeper isn't counted."]}, "run_times": ["search of many r²SCAN relaxations, four at a time, in the small cell, 17 runs (79 to 80 atoms): 771 to 3,541 s each on 16 vCPUs (AMD EPYC).", "r²SCAN relaxation, in the main cell, 88 runs: 52 to 460 s each on 8 vCPUs (AMD EPYC, Intel Xeon).", "HSE06 band edges, in the primitive cell (10 atoms): 16 s on 32 vCPUs (AMD EPYC).", "r²SCAN band edges, in the primitive cell, 2 runs (10 atoms): 4 to 44 s each on 32 vCPUs (AMD EPYC).", "HSE06 relaxation, in the main cell, 68 runs: 6 to 34 s each on one H100.", "r²SCAN relaxation, in the large cell: 58 s on 32 vCPUs (AMD EPYC).", "r²SCAN relaxation, in the large cell, 6 runs: 6 to 10 s each on one H100.", "PBE0 relaxation, in the main cell, 7 runs: 6 to 10 s each on one H100.", "PBE0 band edges, in the primitive cell (10 atoms): 13 s on 32 vCPUs (AMD EPYC)."]}